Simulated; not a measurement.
{"formula": "MgZnS2", "space_group": "Pmc2_1", "property": "Pockels effect", "method": {"name": "r²SCAN perturbation theory for χ⁽²⁾, the Raman tensors, the Born charges and the vibrations at Γ, in a clamped cell at 0 K and at low optical frequency", "program": "The DFT code, with our own scripts for combining those by Veithen, Gonze and Ghosez's formula", "known_error": "In our tests on ten bulk crystals with gaps over 1.5 eV in r²SCAN, a main entry was typically 16% from the measured one and 0.6 to 1.3 times it, but three or four times off against films of AlN and GaN, and other entries were rougher."}, "notes": ["r is in Voigt's notation, with x, y and z along a, b and c. Symmetry gives the entries that aren't listed, and all change sign in the inverted crystal.", "Each largest value is over all polarisations of the light and directions of the field. The field's sense, which isn't given, is the one that makes r positive, and its parts' signs follow that.", "A field E changes the refractive index n by −n³rE/2.", "The remaining notes are on the crystal's structure and ground state.", "The gap in r²SCAN is typically 20 to 30% too narrow, by our tests."], "values": {"largest_r_pm_per_V": 0.41, "largest_n3r_pm_per_V": 3.98, "largest_n3r_over_the_permittivity_along_the_field_pm_per_V": 0.52, "of_the_largest_r": {"light_polarised": "along c", "field": "along c", "electrons_part_pm_per_V": 0.69, "ions_part_pm_per_V": -0.28, "clamped_permittivity_along_the_field": 7.64, "vibrations_that_give_most": [{"frequency_cm-1": 298, "part_pm_per_V": -0.27, "kinetic_energy": "79% on S and 15% on Mg"}, {"frequency_cm-1": 138, "part_pm_per_V": 0.12, "kinetic_energy": "37% on Zn, 32% on Mg and 31% on S"}, {"frequency_cm-1": 291, "part_pm_per_V": -0.09, "kinetic_energy": "85% on S and 12% on Zn"}]}, "r_pm_per_V": {"r33": -0.41, "r42": 0.32, "r13": 0.3, "r23": 0.25, "r51": 0.24}, "electrons_parts_pm_per_V": {"r33": -0.69, "r42": 0.38, "r13": 0.32, "r23": 0.39, "r51": 0.32}, "ions_parts_pm_per_V": {"r33": 0.28, "r42": -0.06, "r13": -0.02, "r23": -0.14, "r51": -0.08}, "refractive_indices_for_light_polarised": {"along a": 2.13, "along b": 2.101, "along c": 2.132}}, "structure": {"cell": {"a": 3.906, "b": 6.795, "c": 6.368}, "sites": [["Mg", "2a", 0, 0.1708, 0], ["Zn", "2b", 0.5, 0.336, 0.5], ["S", "2a", 0, 0.1737, 0.3853], ["S", "2b", 0.5, 0.3434, 0.8679]], "relaxed_in": "r²SCAN", "starting_structure": "a calculated one from the Alexandria database"}, "ground_state": {"method": "r²SCAN", "program": "dft", "energy_above_hull_meV_per_atom": 26, "magnetic_order": "none"}, "notes_on_the_results": {"notes": ["The electrons' response keeps r²SCAN's own gap, which is about 3.3 eV on its k-mesh, though a mesh can miss the band edges. The cell is clamped, as above its acoustic resonances, so the part that a piezoelectric strain adds is left out.", "The product n³r is largest for about the same light and field as r.", "The ratio of n³r to the clamped permittivity along the field is largest for about the same light and field as r."]}, "run_times": {"this_property": ["r²SCAN DFPT Raman tensors and χ⁽²⁾ with their ground state (8 atoms, 36 k-points, 112-point k-mesh for the density and further k-points of its own for the field's response): 90 s on 16 vCPUs (AMD EPYC).", "r²SCAN DFPT Γ-point phonons, permittivity and Born charges with their ground state (8 atoms, 54 k-points, further k-points of its own for the field's response): 44 s on 16 vCPUs (Intel Xeon).", "Together these used 36 vCPU-minutes."]}}